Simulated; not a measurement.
{"formula": "MgGa2SiN4", "space_group": "I-42m", "property": "point defect", "of": {"defect": "Zn on Ga's site"}, "method": {"name": "r²SCAN supercell at one k-point, searched from several starting structures in PBEsol, corrected for its size, and set against HSE06's band edges", "program": "VASP 6.6.1, with our DFT code for the band edges and the permittivity, and pydefect 0.10.1 for the correction", "known_error": "Twenty-four acceptors' levels were 0.26 eV from measured ones on average, and mostly too deep; formation energies were 0.5 eV off for Schottky and Frenkel pairs, nearly all in halides, and a like calculation of neutral oxygen vacancies was 0.8 eV off."}, "notes": ["Charges from +3 to −1 were calculated, in a supercell of 80 atoms whose images lie 9.6 Å apart. There, at one mean-value k-point, away from Γ, VASP relaxed 19 defect structures with PBEsol, and then, with r²SCAN, the best at each charge that the defect held. A relaxation stops, often at its first step in the second functional, once it is predicted to gain under 4 meV more in the first or 8 meV in the second, and that gain is counted. One that runs out of steps may have up to 50 meV left. The size correction (after Kumagai and Oba) uses a static permittivity of 8.8 to 9.5 by axis.", "The remaining notes are on the crystal's structure and ground state.", "The gap in r²SCAN is typically 20 to 30% too narrow, by our tests."], "caution": "Some of these results are doubtful; see the notes after them.", "values": {"host_band_gap_eV": 4.19, "stable_charges": [0, -1], "further_charges_may_be_stable": true, "transition_levels": [{"charges": "0/-1", "above_valence_band_eV": 0.96, "below_conduction_band_eV": 3.24}], "formation_energy_with_fermi_level_at_valence_band_top_eV": {"0": 2.43, "-1": 3.38}, "formation_energy_with_fermi_level_in_mid_gap_eV": 1.29, "growth_for_these_energies": {"favours_the_defect": "most", "chemical_potentials_from_elements_at_0_K_eV": {"Zn": 0.0, "Ga": -0.28}, "in_equilibrium_with": ["the phases into which the crystal would decompose, in its place", "N₂ gas at 1000 K and 1 bar", "elemental Zn", "solid GaN from the Materials Project"]}, "unpaired_electrons": {"0": 1, "-1": 0}}, "structure": {"cell": {"a": 4.538, "c": 8.505}, "sites": [["Mg", "2a", 0, 0, 0], ["Ga", "4d", 0, 0.5, 0.25], ["Si", "2b", 0, 0, 0.5], ["N", "8i", 0.2211, 0.2211, 0.3793]], "relaxed_in": "r²SCAN", "starting_structure": "a calculated one from the Alexandria database"}, "ground_state": {"method": "r²SCAN", "program": "our DFT code", "energy_above_hull_meV_per_atom": 29, "magnetic_order": "none"}, "notes_on_the_results": {"notes": ["Aligned by the mean electrostatic potential, HSE06's valence-band top lies 0.64 eV below r²SCAN's, and its conduction-band bottom 0.23 eV above r²SCAN's, whose gap is 3.32 eV with the supercell's settings. Unless it is said below, a deep level stays put while those edges move, so its depth changes by that edge's shift.", "It isn't clear whether one of its orbitals shifts with a band edge from r²SCAN to HSE06, which leaves its donor level (between 3.73 and 4.19 eV below the conduction-band bottom) unsettled.", "At a charge of −1, it has 4 N at 2.03 Å, where Ga had 4 N at 1.95 Å. At a charge of 0, with one unpaired electron and 64% of the atoms' spin on four N and one Zn, it has 4 N at 2.01 Å, where Ga had 4 N at 1.95 Å. At a charge of +1, with two unpaired electrons and 52% of the atoms' spin on four N, it has 4 N at 2.01 Å, where Ga had 4 N at 1.95 Å.", "These energies put the crystal 29 meV per atom above its competing phases of other formulas, which is within the functional's error, so it is taken as level with them, which narrows the chemical potentials' range or fixes them.", "The following capture's numbers are only for information, and aren't settled, since its level may in truth be shallow. At a charge of 0 the defect can capture an electron from the conduction-band bottom, which frees 3.24 eV. The atoms then move, by 0.7 amu^½ Å in mass-weighted distance, and give 0.30 eV to phonons, so the emission peaks at 2.93 eV. Of that relaxation, 0.18 eV is the correction for the cell's size, mostly for the ions' polarisation beyond it. The motion and its forces are only those within the cell. By the forces that set off that motion, the phonons' mean energy is 83 meV, and so the Huang–Rhys factor is 3.7. That makes the band 0.37 eV wide at half its height in the cold, and 0.39 eV at 300 K. The two states' parabolas cross 7.1 eV up, which is the classical barrier to capture without light. Any error in HSE06's gap passes into these energies.", "The energy at a charge of +1 turns on whether one of its orbitals shifts with a band edge from r²SCAN to HSE06, so neither that nor its levels are settled. Whether a charge more positive than 0 is stable isn't known, since that turns on an energy that this method can't give.", "These numbers aren't settled, and are only for information. With the Fermi level at the valence-band top, the formation energy came out at 3.71 eV at a charge of +3, 3.53 eV at +2 and 1.97 eV at +1. Counted from the valence-band top, the runs put the level (+1/0) at 0.46 eV.", "N₂ is taken as no richer than at 1000 K and 1 bar, and all else is at 0 K. With the Fermi level less than 0.81 eV below the conduction-band bottom its energy is below zero, so it would form until it had pushed the Fermi level back.", "The depth of the level (0/−1) is nearly all the valence-band top's move to HSE06's and the size correction, so it may in truth be shallow. Each charge's spin was chosen at a k-point that splits degenerate levels, and in PBEsol unless another came close there, so a higher one may be the true one. Only the nearest neighbours are listed, so longer bonds may be left out. HSE06 often makes so wide a gap too narrow, by a few tenths of an eV or, in the widest, by over 2 eV, so levels may lie further from one edge or both than is given, and one just inside the true gap may be missed. The edges' error also passes into the formation energies of charged states, and of those with a shallow or localised carrier."]}, "run_times": {"this_property": ["Our DFT code, r²SCAN single point (8 atoms, 5×5×5 k-mesh): 7 s on 4 vCPUs (AMD EPYC).", "Our DFT code, HSE06 single point with band energies (8 atoms, 75 k-points, bands at 3 k-points): 24 s on 16 vCPUs (AMD EPYC).", "Our DFT code, r²SCAN single point with band energies (8 atoms, 245 k-points, bands at 4 k-points): 8 s on 4 vCPUs (AMD EPYC).", "Our DFT code, r²SCAN DFPT Γ-point phonons, permittivity and Born charges with their ground state (8 atoms, 5×5×5 k-mesh, further k-points of its own for the field's response): 4 s on one H100 GPU.", "pydefect, finite-size charge corrections, 29 runs: 2 to 3 s each on 4 vCPUs, summing to 67 s.", "Its runs, timed or not, include those on the perfect crystal, and any on an element, but not those behind its hull of competing phases."]}}